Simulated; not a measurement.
{"title": "Diffusion of Ta through ZrSi₂, by Zr vacancies", "series": ["Guests in ZrSi₂, on the Zr site", "Ta in silicides, on a metal's site"], "method": "Plane-wave PAW DFT in our DFT code, in a neutral periodic cell of the ideal crystal, of fixed size, at 0 K, with no zero-point energy or spin–orbit coupling. The learned potential PET-MAD-S 1.6 proposed starting structures, and gives none of the values. r²SCAN relaxed them with quicker settings: a 2×2×2 k-mesh, a smearing of 0.2 eV, coarser grids, larger cores for a host's late metals, and plane waves that fade out around 390 eV. r²SCAN's energies are single points at those structures, on a 5×5×5 mesh (interpolated from a coarser one) with that cutoff at 390 eV and a search for lower electronic and magnetic states, and are extrapolated from a smearing of 0.1 eV to none. PBEsol, RPBE and optB86b-vdW gave single points on the coarse mesh, with spin only where r²SCAN has moments and with those structures stretched to each one's own lattice, and take r²SCAN's correction for the mesh. Tantalum has 13 valence electrons.", "search": "The potential found 30 forms and tried 181 paths between them. r²SCAN then made 25 relaxations, screened the saddles that could matter by single points, and made 20 climbing-image elastic bands, from bent starts. No saddle's vibrations were calculated. The search allows one vacancy, within 6.6 Å of the guest, and at most one host atom on a wrong site, so it leaves out clusters of vacancies. This is diffusion through the perfect lattice, while in a real film grain boundaries are often much faster.", "definitions": "The migration barrier is the highest saddle of the lowest path found on which the guest can travel without end, over the defect's lowest form. The pair has to travel as a whole, so the vacancy must also get round the guest, or leave it and come back. A binding energy is positive where the two attract. The activation energies are the highest saddle over the lone guest on its site, with and without the cost of making the vacancy, and hold at low temperature while few guests are paired. But where a vacancy costs less than the binding energy, most guests on these sites are paired in equilibrium, so the one with equilibrium vacancies counts from the pair, and equals the migration barrier. Clusters aren't allowed for. A guest that prefers another sort of site has to pay that difference too. A removed host atom goes to a reservoir at either of two limits. Each is where the host meets that pure element (hexagonal close-packed Zr; diamond-cubic Si) or, if that comes first, where the other element's vacancies cost nothing. Each method has its own limits, which are named as in r²SCAN. These are outer bounds, which ignore antisites, the host's other compounds and any that the guest would form. A relaxation volume is by how much the defect would swell the crystal at a fixed shape (which the bulk modulus also assumes), and directions are on the conventional cell's three axes.", "known_errors": "Against measurements, the main method's activation energies with equilibrium vacancies, taken at a pure element's chemical potential or midway between the two and not at these records' narrower limits, were 51% off on average (2.25 eV, and at worst 101% too high, for Mo in MoSi₂) for 10 cases in TiC, ZrC, NbC, NiAl, MoSi₂, TiSi₂, CoSi₂ and TiN, and 9 were too high. That misses our mark for the values. The other functionals erred alike. The cell's size and the search's limits explain a part. The rest, which wasn't tested, is probably that real samples are off stoichiometry, and diffuse by clusters of defects or along boundaries. So diffusion in a real film may be many decades faster. The barrier wasn't checked apart from the other terms. In tests, a final mesh 1.6 times as dense moved 9 barriers by 0.01 eV on average (0.4% of their size, and 0.03 eV at most), and 21 vacancies' formation energies by 0.03 eV on average (1.4% of their size, and 0.13 eV at most). Cells of twice the size moved 14 barriers by 0.09 eV on average (3.0% of their size, and 0.39 eV at most), and 12 vacancies' formation energies by 0.07 eV on average (2.3% of their size, and 0.29 eV at most). VASP in our DFT code's place moved 7 barriers by 0.01 eV on average (0.3% of their size, and 0.02 eV at most), and 4 vacancies' formation energies by 0.01 eV on average (0.3% of their size, and 0.02 eV at most). The search can miss a lower path or form. Of 53 routes that a test searched again, twice as hard and with other potentials, 4 ended with a saddle or a resting form over 0.1 eV lower, and 2 with one that much higher, by up to 23% of the barrier. Binding energies are less sure in proportion. The denser mesh moved 7 of them by 0.03 eV on average (9% of their size, and 0.06 eV at most), and the larger cells moved 10 by 0.04 eV (10%, and 0.14 eV at most).", "host": {"name": "ZrSi₂", "structure": "ZrSi₂ type (C49)", "space_group": "Cmcm (63)", "r²SCAN lattice constants, Å": [3.688, 14.868, 3.666], "r²SCAN bulk modulus, GPa": 133, "supercell": "120 sites, at least 13.93 Å from their images", "formation energy, eV per atom": {"r²SCAN": -0.66, "PBEsol": -0.76, "RPBE": -0.63, "optB86b-vdW": -0.67}, "r²SCAN mean Bader charges, e": {"Zr": 1.44, "Si": -0.72}, "r²SCAN chemical potentials, in eV from the pure elements'": {"Zr-rich (where Si vacancies cost nothing)": {"Zr": -0.4, "Si": -0.79}, "Si-rich": {"Zr": -1.99, "Si": 0.0}}}, "values": {"migration barrier, eV": {"r²SCAN": 5.24, "PBEsol": 5.54, "RPBE": 4.99, "optB86b-vdW": 5.27}, "vacancy's formation energy, eV": {"against pure Zr": {"r²SCAN": 3.59, "PBEsol": 3.58, "RPBE": 3.28, "optB86b-vdW": 3.44}, "Zr-rich (where Si vacancies cost nothing)": {"r²SCAN": 3.19, "PBEsol": 3.58, "RPBE": 3.05, "optB86b-vdW": 3.44}, "Si-rich": {"r²SCAN": 1.6, "PBEsol": 1.3, "RPBE": 1.39, "optB86b-vdW": 1.43}}, "activation energy with equilibrium vacancies, eV": {"Zr-rich (where Si vacancies cost nothing)": {"r²SCAN": 8.13, "PBEsol": 8.84, "RPBE": 7.77, "optB86b-vdW": 8.44}, "Si-rich": {"r²SCAN": 6.54, "PBEsol": 6.56, "RPBE": 6.11, "optB86b-vdW": 6.43}}, "binding energy of the lowest pair, eV": {"r²SCAN": 0.3, "PBEsol": 0.27, "RPBE": 0.27, "optB86b-vdW": 0.27}, "activation energy at a fixed concentration of vacancies, eV": {"r²SCAN": 4.94, "PBEsol": 5.27, "RPBE": 4.72, "optB86b-vdW": 5.0}, "r²SCAN binding energy of a pair 6.34 Å apart, partly with the quicker settings, eV": 0.0, "the path's highest hop that moves the guest": {"in which": "the guest moves 4.9 Å", "its top over the lowest pair, eV": {"r²SCAN": 5.24, "PBEsol": 5.62, "RPBE": 4.99, "optB86b-vdW": 5.27}}, "directions": "That barrier is for travel within the (0 1 0) plane or any equivalent. A vacancy that goes further than 6.6 Å from the guest wasn't tried, and might open more directions at that barrier.", "migration barrier in all three dimensions (an upper bound), eV": {"r²SCAN": 5.86, "PBEsol": 6.1, "RPBE": 5.62, "optB86b-vdW": 5.96}, "agreement": "r²SCAN, PBEsol, RPBE and optB86b-vdW put the migration barrier from 4.99 to 5.54 eV, a spread of 10% of r²SCAN's value."}, "rates": {"about": "Each is log₁₀ of a rate in s⁻¹, as ν exp(−E/kT) with that functional's energy. ν is 2.3 THz, the frequency in a sine-shaped well of the limiting hop's r²SCAN height, length and mass. That leaves out the entropy and the number of equivalent hops, which can add two or more decades, and an error of 0.1 eV is 0.75 decades at 400 °C.", "one pair's passages over the highest saddle": {"100 °C": {"r²SCAN": -58.4, "PBEsol": -62.4, "RPBE": -55.0, "optB86b-vdW": -58.7}, "400 °C": {"r²SCAN": -26.8, "PBEsol": -29.1, "RPBE": -25.0, "optB86b-vdW": -27.1}, "800 °C": {"r²SCAN": -12.2, "PBEsol": -13.6, "RPBE": -11.1, "optB86b-vdW": -12.4}}}, "the lowest form, in r²SCAN": {"form": "The guest is on a site of Zr, 0.06 Å from its centre. Empty site: Zr (3.7 Å from the guest).", "guest's nearest atoms' distances, Å": {"Si": [2.62, 2.62, 2.69, 2.69, 2.73, 2.75, 2.75, 2.75, 2.94, 2.94]}, "guest's Bader charge, e": 1.04, "guest's Bader volume, Å³": 14.9, "guest's moment, μB": 0.0, "relaxation volume, Å³": -15.0, "atoms around the guest (x y z from it, Å)": "Si -1.67 0.68 1.90; Si 1.67 0.68 1.90; Si -1.82 0.83 -1.80; Si 1.82 0.83 -1.80; Si 0.00 -1.97 1.88; Si -1.82 -2.06 0.01; Si 1.82 -2.06 0.01; Si 0.00 -2.08 -1.81; Si -1.83 2.30 0.06; Si 1.83 2.30 0.06"}, "the highest saddle, in r²SCAN": {"on a hop in which": "the guest moves 4.9 Å", "guest's nearest atoms' distances, Å": {"Si": [2.32, 2.32, 2.39, 2.55, 2.55], "Zr": [2.95, 2.97]}, "guest's Bader charge, e": 0.44, "guest's Bader volume, Å³": 17.2, "guest's moment, μB": 0.0, "relaxation volume, Å³": 10.8, "atoms around the guest (x y z from it, Å)": "Si 1.79 1.35 0.58; Si -0.54 1.47 -1.71; Si -0.40 -2.32 0.43; Si -0.34 1.10 2.27; Si -2.28 1.09 0.35; Zr -2.26 -1.16 -1.49; Zr 1.49 -1.17 2.29; Zr -2.20 -1.17 2.21"}, "path": {"about": "Energies here are r²SCAN's with the quicker settings, over form A, which is the lowest with the final ones. These hops can be repeated without end, and each round advances the guest by 1.84 Å along [1 0 0] on average.", "forms": {"A": {"energy, eV": 0.0, "form": "The guest is on a site of Zr, 0.06 Å from its centre. Empty site: Zr (3.7 Å from the guest)."}, "B": {"energy, eV": 0.25, "form": "The guest is on a site of Zr, 0.07 Å from its centre. Empty site: Zr (5.0 Å from the guest)."}}, "hops": [{"from": "B", "to": "B", "in which": "the guest moves 4.9 Å", "top, eV": 5.17}, {"from": "B", "to": "B", "in which": "an atom of Zr moves 3.67 Å", "top, eV": 5.06}]}, "run_times": ["r²SCAN relaxation of the perfect supercell, in our DFT code (120 atoms): 83 s on 16 vCPUs (AMD EPYC).", "r²SCAN single points at the full cutoff, on the fine mesh with a search for lower electronic states, and on the coarse mesh, in our DFT code, 13 runs (119 to 120 atoms): 26 to 34 s each on one H100.", "single points in PBEsol, RPBE, optB86b-vdW, in our DFT code, 4 runs (119 to 120 atoms): 9 to 51 s each on one H100.", "relaxations of a reference crystal or molecule in each functional, in our DFT code, 8 runs (1 to 8 atoms): 5 to 55 s each on 8 vCPUs (AMD EPYC).", "a search for forms and paths with the learned potential PET-MAD-S 1.6, which only proposes structures (119 atoms): 2,931 s on 8 vCPUs (Intel Xeon).", "a stretch of the search for the lowest path, which is many r²SCAN relaxations and elastic bands, in our DFT code (119 atoms): 567 s on one H100.", "a search for single sites' forms with the learned potential PET-MAD-S 1.6, which only proposes structures, 2 runs (119 to 120 atoms): 235 to 249 s each on 4 vCPUs (AMD EPYC, Intel Xeon).", "r²SCAN relaxations of one site, in our DFT code, 2 runs (119 to 120 atoms): 157 to 412 s each on 8 vCPUs (AMD EPYC)."]}